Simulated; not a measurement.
{"formula": "Ga8As7P", "space_group": "F-43m", "property": "point defect", "of": {"defect": "As vacancy", "site": ["As", "4a", 0, 0, 0]}, "method": {"name": "HSE06 supercell at one k-point, with the atoms held where r²SCAN left them after a search in PBEsol, and corrected for its size", "program": "VASP 6.6.1, with our DFT code for the band gap and the permittivities, and pydefect 0.10.1 for the correction", "known_error": "Seven anion vacancies' levels were 0.5 eV from measured ones on average."}, "notes": ["A shallow level's depth isn't the hybrid's own, since the model takes its mass and permittivity from the study in r²SCAN.", "The remaining notes are on the crystal's structure and ground state.", "The gap in r²SCAN is typically 20 to 30% too narrow, by our tests."], "caution": "Some of these results are doubtful; see the notes after them.", "structure": {"cell": {"a": 11.278}, "sites": [["Ga", "16e", 0.1251, 0.1251, 0.1251], ["Ga", "16e", 0.6227, 0.6227, 0.6227], ["As", "4a", 0, 0, 0], ["As", "24g", -0.0001, 0.25, 0.25], ["P", "4b", 0.5, 0.5, 0.5]], "relaxed_in": "r²SCAN", "starting_structure": "an ordered model of a disordered alloy, made by putting other elements into a structure from the Materials Project or the Crystallography Open Database and relaxing it with the learned potential PET-OMat"}, "values": {"host_band_gap_eV": 1.49, "stable_charges": [3, 1, 0], "further_charges_may_be_stable": true, "transition_levels": [{"charges": "+3/+1", "above_valence_band_eV": 0.07, "below_conduction_band_eV": 1.42}, {"charges": "+1/0", "above_valence_band_eV": 1.49, "below_conduction_band_eV": 0.0, "kind": "shallow donor"}]}, "ground_state": {"method": "r²SCAN", "program": "our DFT code", "energy_above_hull_meV_per_atom": 3, "magnetic_order": "none"}, "notes_on_the_results": {"notes": ["Charges from +3 to +1 were calculated, in a supercell of 64 atoms whose images lie 11.3 Å apart. There, at one mean-value k-point, away from Γ, VASP relaxed eight defect structures with PBEsol, and then, with r²SCAN, the best at each charge that the defect held. A relaxation stops, often at its first step in the second functional, once it is predicted to gain under 4 meV more in the first or 8 meV in the second, and that gain is counted. One that runs out of steps may have up to 50 meV left. The size correction (after Kumagai and Oba) uses a static permittivity of 13.2. Of two sites it is on the one that is lowest at a charge of +3, by 0.35 eV in PBEsol. Its other charges were started only there, and on another site its levels may differ.", "VASP then ran HSE06 on three of the defect's structures and on the perfect cell, with the atoms held. Those are the states that were stable in r²SCAN or might become so, and the hybrid hasn't tested any other charge. The valence-band top is the perfect cell's highest level, moved by r²SCAN's step from its k-point to the true top, and the gap of 1.5 eV is HSE06's by our DFT code.", "As the Fermi level rises through the gap, the defect's charge seems to go from +3 to +1, then 0. (+3/+1) lies 0.07 eV above the valence-band top and 1.42 eV below the conduction-band bottom. It takes more than one electron at once (negative U), and there the charge +2 lies 0.15 eV higher. (+1/0) is shallow: no supercell had that charge, and a hydrogen-like model with a calculated band mass of 0.085 free-electron masses binds it by under 0.01 eV. No negative state was found to be stable in the gap.", "Counting from the valence-band top, the study from r²SCAN's energies, in the same gap, has (+1/0) shallow, under 0.01 eV from the conduction-band bottom by a hydrogen-like model.", "At a charge of +3, its 4 nearest Ga (at first 2.44 Å away) move about 0.5 Å outwards. At a charge of +1, its 4 nearest Ga (at first 2.44 Å away) move by up to 0.5 Å outwards and 0.4 Å inwards.", "No run was made at a charge of 0, so a deeper state there isn't ruled out. No run was made at a negative charge, since the search stops where PBEsol shows no level of the defect's own for more electrons, so such a state isn't ruled out. That near the valence-band top, and at so high a charge, (+3/+1) may not lie in the gap at all, given the error of the correction for the cell's size.", "The study in r²SCAN has these doubts, which the hybrid hasn't tested. A separate search, for the crystal's doping limits, found this defect lower, with a formation energy at the valence-band top of 3.42 eV at a charge of −1, 4.49 eV at −2 and 5.49 eV at −3, though perhaps on another site. So a stable charge or a level may be missing or wrong here."]}, "run_times": {"this_property": ["Our DFT code, r²SCAN single point (16 atoms, 3×3×3 k-mesh): 8 s on 4 vCPUs (AMD EPYC).", "Our DFT code, HSE06 single point (16 atoms, 4×4×4 k-mesh): 50 s on 16 vCPUs (AMD EPYC).", "Our DFT code, r²SCAN single point with band energies (16 atoms, 4×4×4 k-mesh, bands at 4 k-points): 12 s on 4 vCPUs (AMD EPYC).", "Our DFT code, r²SCAN DFPT Γ-point phonons, permittivity and Born charges with their ground state (16 atoms, 4×4×4 k-mesh, 7×7×7 k-mesh for the density and further k-points of its own for the field's response): 97 s on 16 vCPUs (AMD EPYC).", "pydefect, finite-size charge corrections, 14 runs: 2 to 3 s each on 4 vCPUs, summing to 29 s.", "Its runs, timed or not, include those on the perfect crystal, and the semilocal search for the defect's structures."]}}